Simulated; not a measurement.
{"formula": "BaLaNiO4", "space_group": "I4mm", "property": "magnetic ordering temperature, exchange couplings and magnons", "method": {"name": "r²SCAN linear response, with a classical Monte Carlo", "program": "The DFT code and UppASD 6.0.2"}, "notes": ["These values belong to the calculated collinear order, which may well not be the real one, and another order would have others.", "The spins are turned slightly, with all the electrons free to relax, and the energy is mapped on E = −Σ J e·e over pairs of unit vectors, so a positive J favours parallel spins.", "The response leaves out the U with which the crystal was relaxed.", "The model leaves out anisotropy, which can hold a collinear order against a small gain.", "The Curie–Weiss temperature is much rougher than an ordering temperature, and can have the wrong sign where couplings compete.", "A coupling's neighbours are the number of such pairs that an atom of its first site has, on average.", "The remaining notes are on the crystal's structure and ground state.", "r²SCAN+U can choose the wrong magnetic order, or give one to a crystal that really has none."], "caution": "Some of these results are doubtful; see the notes after them.", "structure": {"cell": {"a": 3.912, "c": 12.716}, "sites": [["Ba", "2a", 0, 0, 0], ["La", "2a", 0, 0, 0.2798], ["Ni", "2a", 0, 0, 0.642], ["O", "2a", 0, 0, 0.4714], ["O", "2a", 0, 0, 0.7986], ["O", "4b", 0, 0.5, 0.154]], "relaxed_in": "r²SCAN+U (U = 2.4 eV on Ni)", "starting_structure": "a calculated one from the Alexandria database"}, "values": {"curie_temperature_K": null, "mean_field_temperature_K": null, "curie_weiss_temperature_K": 673, "model_keeps_the_order": false, "magnon_bandwidth_meV": null, "mean_spins_with_what_they_induce_μB": {"Ni": 1.0}, "chief_couplings": [{"pair": "Ni–Ni", "distance_Å": 3.91, "neighbours": 4, "J_meV": 65.6}, {"pair": "Ni–Ni", "distance_Å": 5.53, "neighbours": 4, "J_meV": -9.3}, {"pair": "Ni–Ni", "distance_Å": 6.93, "neighbours": 8, "J_meV": -0.04}, {"pair": "Ni–Ni", "distance_Å": 7.82, "neighbours": 4, "J_meV": -12.1}, {"pair": "Ni–Ni", "distance_Å": 8.75, "neighbours": 8, "J_meV": 1.8}, {"pair": "Ni–Ni", "distance_Å": 11.74, "neighbours": 4, "J_meV": -5.5}]}, "ground_state": {"method": "r²SCAN+U", "program": "dft", "energy_above_hull_meV_per_atom": 25, "magnetic_order": "ferromagnetic", "kind_of_order_is_decided_in_this_method": false}, "notes_on_the_results": {"notes": ["An oxide or a halide without a gap is often a false metal, whose couplings can be far from the real crystal's.", "In this calculation it is a metal.", "All of one atom's couplings add up to: Ni +174 meV. The model fades them out between 12 and 24 Å, and each sum is of the faded ones, though the chief couplings are given whole.", "Cooled in UppASD, the model ends in a spiral or canted state, 3.0 meV per spin below this order. That gain is 3.3% of the cooled state's energy. In that state the Ni–Ni pairs at 3.91 Å that are parallel in this order have a mean cosine of +0.81, and the Ni–Ni pairs at 7.82 Å that are parallel in this order have a mean cosine of +0.31.", "In a classical Monte Carlo (UppASD) the cooled state orders at 82 K, against 694 K in mean field. Since that state isn't the collinear order that was calculated, neither of its temperatures is given as a value. Couplings from small turns may not hold so far from the calculated order, so they suggest only that turning some spins would lower it. In one direction its order has next to no stiffness, since its layers or chains are hardly coupled or since couplings cancel, and a lone layer or chain of such spins never quite orders. So the Monte Carlo's figure is only an estimate: the temperature at which the order spreads across the finite sample that was simulated, or across one of its layers. Whether and where the real crystal orders would depend on its anisotropy and on quantum fluctuations, which are left out.", "The response is on a k-mesh of 1,125 points, with a smearing of 0.1 eV.", "A metal's distant couplings converge slowly. In our test on 142 metals of up to 16 atoms, by the force theorem, a k-mesh 1.5 times as fine, with the couplings faded out by 36 Å, changed the mean-field temperature by a median 1%. It changed those stiffnesses and magnon speeds that we would give as values by a median 3%, and one in ten by over 14%, and it reversed the order's stability against small turns in 9 of the metals.", "The remaining notes are on the crystal's structure and ground state.", "Another structure of this formula, one from our own calculations in space group Cm, lies 20 meV per atom below the crystal.", "The magnetic order is undecided, since the lowest states are too close to rank with confidence.", "The Ni ions lie on a symmetry axis and, by a rough count from the net moment, may have their d level partly filled, and no run started from a Jahn–Teller distortion that alternates from ion to ion. So r²SCAN+U could have missed a gap that needs such a distortion, or an order of the orbitals or charges.", "The crystal comes out as a metal with its U, which suits insulators: a U favours moments, and an order of charges or orbitals that would open a gap can be missed."]}, "run_times": {"this_property": ["r²SCAN single point (7 atoms, 147 k-points, spin-polarised, light settings): 10 s on 4 vCPUs (AMD EPYC).", "r²SCAN single point with exchange couplings (7 atoms, 1,125 k-points, spin-polarised): 13 min on 4 vCPUs (Intel Xeon).", "UppASD, classical Heisenberg Monte Carlo temperature scan with the model's ground state (1 spin and 305 couplings per cell, supercells of some thousands of spins): 6.6 min on 2 vCPUs (AMD EPYC).", "UppASD, classical Heisenberg Monte Carlo temperature scan with the model's ground state, repeated with runs 16 times as long (1 spin and 305 couplings per cell, supercells of some thousands of spins): 19 min on 16 vCPUs (AMD EPYC).", "Together these used 6.0 vCPU-hours."]}}